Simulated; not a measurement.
{"formula": "C4H12I5N", "space_group": "C2/c", "property": "band gap", "method": {"name": "HSE06, without phonons or spin–orbit coupling, but for the values that name the coupling", "program": "dft", "known_error": ""}, "notes": ["The change that spin–orbit coupling makes to the gap is from HSE06 made self-consistent with it.", "Coordinates of k are in the reciprocal axes of the conventional cell."], "caution": "The crystal's structure or ground state is in some doubt; see the notes after the results.", "structure": {"cell": {"a": 13.267, "b": 13.343, "c": 8.574, "beta": 106.82}, "sites": [["C", "8f", 0, 0.1106, 0.1082], ["C", "8f", 0.0959, 0.2402, 0.2919], ["H", "8f", 0.07, 0.0636, 0.42], ["H", "8f", -0.0009, 0.1585, 0.0052], ["H", "8f", 0.0942, 0.2858, 0.186], ["H", "8f", 0.071, 0.0648, 0.1419], ["H", "8f", 0.0948, 0.2878, 0.3946], ["H", "8f", 0.1652, 0.1921, 0.3225], ["N", "4e", 0, 0.1754, 0.25], ["I", "4e", 0, 0.6765, 0.25], ["I", "8f", 0.1606, 0.4775, 0.692], ["I", "8f", 0.191, 0.1259, 0.8297]], "relaxed_in": "r²SCAN+rVV10", "starting_structure": "a measured one from the Crystallography Open Database"}, "values": {"band_gap_eV": 1.94, "gap_type": "direct", "valence_top_at": "zone-boundary point k = (0, 1, 0)", "conduction_bottom_at": "zone-boundary point k = (0, 1, 0)", "least_direct_gap_eV": 1.94, "band_gap_with_spin_orbit_eV": 1.74, "least_direct_gap_with_spin_orbit_eV": 1.74}, "ground_state": {"method": "r²SCAN+rVV10", "program": "dft", "energy_above_hull_meV_per_atom": 72, "band_gap_eV": 1.46, "band_gap_with_spin_orbit_eV": 1.3, "magnetic_order": "none"}, "notes_on_the_results": {"notes": ["The remaining notes are on the crystal's structure and ground state.", "The crystal's relaxation moved far from the starting structure."]}, "run_times": {"this_property": ["HSE06 single point with band energies (44 atoms, 18 k-points, bands at 5 k-points): 50 s on 32 vCPUs (Intel Xeon).", "HSE06 single point with band energies (44 atoms, 9 k-points, bands at 1 k-point): 32 s on 16 vCPUs (Intel Xeon).", "HSE06+SOC single point with band energies (44 atoms, 9 k-points, bands at 1 k-point): 2.0 min on 32 vCPUs (Intel Xeon).", "Together these used 98 vCPU-minutes."]}}